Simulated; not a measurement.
{"formula": "Rb3Mg2US6", "space_group": "C2/m", "property": "relaxed structure and formation energy", "method": {"name": "r²SCAN+rVV10", "program": "dft", "known_error": "On compounds of Pa to Cm in our tests, with or without rVV10, it missed over 50 measured formation enthalpies by 0.07 to 0.08 eV per atom and 147 volumes by 2.2% on average. Its competing phases and elements may have used any of our builds. Put on one zero, their energies agreed within 0.13 meV per atom in nine of ten, but about one magnetic run in fifty ended in another state."}, "notes": ["A learned potential took the relaxation's first steps, and DFT finished it. No distortion of lower symmetry was looked for, except any that an order of spins or orbitals brings, so the crystal may be unstable against one.", "The values with spin–orbit coupling rest on a further run, with no atom moved and the spins started along c. All the others leave it out. With Pa to Cm we haven't tested the coupling's effect on the formation energy against measurement, and it can differ much between functionals and between programs.", "The hull is built from a list of measured and predicted phases of these elements, in the same method. Most of those were relaxed by a learned potential and then loosely by DFT, which in a few left the potential's cell as it was.", "In our tests the cohesive energies of Th to Cm missed by up to 1 eV per atom.", "A label such as Rb1 counts that element's sites, in the structure's order.", "The formation energy is relative to bcc Rb, hcp Mg, α-U and orthorhombic S₈.", "Our list of phases has no other structure of this formula, so none was compared.", "A partly filled 5f shell has several states in r²SCAN, and a calculation can end in one that is up to 0.1 eV per atom above the lowest, with another gap and another ranking of the magnetic orders.", "The moments on uranium are the spins alone, without the orbital moment, which opposes the spin and is usually as large or larger. The real moments on uranium, and their order, may be quite different, or they may vanish.", "Uranium has no stable isotope, so this crystal is radioactive.", "With spin–orbit coupling a gap in r²SCAN+rVV10 is usually too narrow, so it needn't be nearer the real one than the gap without.", "r²SCAN+rVV10 can choose the wrong magnetic order, or give one to a crystal that really has none."], "caution": "Some of these results are doubtful; see the notes after them.", "structure": {"cell": {"a": 6.735, "b": 11.673, "c": 7.913, "beta": 106.41}, "sites": [["Rb", "2a", 0, 0, 0], ["Rb", "4g", 0, 0.3297, 0], ["Mg", "4h", 0, 0.1664, 0.5], ["U", "2d", 0, 0.5, 0.5], ["S", "4i", 0.2327, 0, 0.6882], ["S", "8j", 0.2276, 0.3349, 0.6864]], "relaxed_in": "r²SCAN+rVV10", "before_relaxation": {"source": "a calculated one from the Alexandria database", "space_group": "C2/m", "cell": {"a": 6.818, "b": 11.82, "c": 7.972, "beta": 106.49}, "sites": [["Rb", "2a", 0, 0, 0], ["Rb", "4g", 0, 0.3299, 0], ["Mg", "4h", 0, 0.1665, 0.5], ["U", "2d", 0, 0.5, 0.5], ["S", "4i", 0.2338, 0, 0.6865], ["S", "8j", 0.2262, 0.3357, 0.685]]}}, "values": {"formation_energy_eV_per_atom": -1.628, "energy_above_hull_meV_per_atom": 7, "cohesive_energy_eV_per_atom": 4.18, "band_gap_eV": 1.52, "gap_is_direct": true, "least_direct_gap_eV": 1.52, "density_g_per_cm3": 4.09, "volume_Å3_per_atom": 24.87, "magnetic_order": "ferromagnetic", "kind_of_order_is_decided_in_this_method": false, "net_moment_μB_per_formula_unit": 1.0, "formation_energy_with_spin_orbit_eV_per_atom": -1.637, "band_gap_with_spin_orbit_eV": 1.3, "dimensions_of_bonding": 3, "is_polar": false, "nearest_neighbours_Å": {"U–S": 2.64, "Mg–S": 2.66, "Rb–S": 3.26}, "neighbours": {"Rb1": "6 S (4 at 3.27 and 2 at 3.28 Å)", "Rb2": "6 S (4 at 3.26 and 2 at 3.28 Å)", "Mg": "6 S (2 at 2.66 and 4 at 2.67 Å) [MgS₆ octahedron, angles 85 to 94°]", "U": "6 S at 2.64 Å [US₆ octahedron, angles 86 to 94°]", "S1": "1 U at 2.64 Å, 2 Mg at 2.67 Å and 3 Rb at 3.28 Å", "S2": "1 U at 2.64 Å, 2 Mg at 2.66 and 2.67 Å and 3 Rb (2 at 3.26 and 1 at 3.27 Å)"}, "shortest_distances_of_other_pairs_Å": {"Rb–Rb": 3.85, "Mg–Mg": 3.88, "Mg–U": 3.89}, "lowest_mixture_of_other_formulas": [{"formula": "Rb3US4", "space_group": "P2/c", "share_of_atoms": 0.667, "formation_energy_eV_per_atom": -1.603, "structure_is_from": "Alexandria"}, {"formula": "MgS", "space_group": "Fm-3m", "share_of_atoms": 0.333, "formation_energy_eV_per_atom": -1.699, "structure_is_from": "the Materials Project"}], "energy_above_that_mixture_meV_per_atom": 7}, "notes_on_the_results": {"notes": ["Another state ties with parallel spins, which are shown by convention.", "The lowest orders that were compared lie within 1 meV per magnetic atom of each other, so in this method the crystal would order only below about 10 K, if at all, unless other pairs of spins couple more strongly.", "Through its 6 S, Mg shares edges with 3 Mg and 3 U. Through its 6 S, U shares edges with 6 Mg. That count leaves out Rb.", "The magnetic order is undecided, since the lowest states are too close to rank with confidence.", "The band gap is direct, at the zone-boundary point k = (0, 0, 0.5). Both edges of the gap belong to the majority spin. The valence bands are as high at the zone-boundary point k = (0, 1, 0), to within 0.01 eV. r²SCAN puts the filled 5f levels of uranium too high and the empty ones too low, so the real gap may be much wider than r²SCAN's. Here k is in the reciprocal axes of the conventional cell."]}, "run_times": {"relaxation_and_ground_state": ["The learned potential PET-OMat, first guess at the structure, which DFT may not use (12 atoms): 5 s on 4 vCPUs (AMD EPYC).", "r²SCAN+rVV10 single point, 6 runs (12 atoms): from 8 s (3×3×3 k-mesh, light settings) to 15 s (40 k-points, spin-polarised) on 4 vCPUs (Intel Xeon), summing to 70 s.", "r²SCAN+rVV10 single point, 7 runs (spin-polarised): from 5 s (24 atoms, 12 k-points, light settings) to 49 s (24 atoms, 90 k-points) on 16 vCPUs, summing to 1.8 min.", "r²SCAN+rVV10 relaxation (12 atoms, 40 k-points, spin-polarised, 5 steps): 71 s on 16 vCPUs (Intel Xeon).", "r²SCAN+rVV10 single point with band energies, 3 runs (12 atoms, spin-polarised): from 10 s (3×3×3 k-mesh, bands at 17 k-points) to 20 s (180 k-points, bands at 77 k-points) on 16 vCPUs, summing to 49 s.", "r²SCAN+rVV10+SOC single point with band energies, 2 runs (12 atoms, 3×3×3 k-mesh): 15 s (with a search for the band edges over many further k-points) and 17 s (bands at 17 k-points) on 16 vCPUs (Intel Xeon).", "Together these used 74 vCPU-minutes."]}}